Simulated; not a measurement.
{"step": "H in the S vacancy → the vacancy + H on a nearby anion, in a cell of charge +1", "site": "a vacancy of S", "place": "1.5 Å into the monolayer WS₂ from interface 1, monolayer WS₂ under amorphous HfO₂", "stack": "amorphous HfO₂ on monolayer WS₂", "series": ["the reactions of one S vacancy (at S7, a vacancy of S) in a stack of amorphous HfO₂ on monolayer WS₂, by the reagent", "H in the S vacancy → the vacancy + H on a nearby anion, in a cell of charge +1, at the vacancy that S7 leaves in a stack of amorphous HfO₂ on monolayer MoS₂, and in stacks of the same bonding, by the sheet's metal"], "model": "The clean cell has 198 atoms and is 12.7 × 11.0 Å in the plane. It repeats 6 Å of monolayer WS₂ and 13 Å of amorphous HfO₂, with no vacuum. The periodic stack alternates unstrained monolayer WS₂ with amorphous HfO₂, whose outermost O atoms are 11 Å apart, across van der Waals gaps. One S atom has a weak bond of 2.9 Å to an exposed Hf. The oxide's faces have 2.9 hydroxyl groups per nm². The oxide was melted and quenched alone, between flat walls, on the learned potential NEP89, and then annealed on the learned potential PET-MAD, while a restraint kept the film from polarising along the normal. This one was chosen from 8 that r²SCAN+rVV10 relaxed, by their energies, gaps, built-in fields and odd coordinations. It was made with Mo, of which W then replaced all. r²SCAN+rVV10 aged it by keeping whichever of 294 local disturbances lowered it without ordering the glass further, and relaxed its atoms and its period. It is one model of many possible local structures.", "method": "Plane-wave PAW DFT in our DFT code, with waves that fade out about a cutoff of 510 eV and end at 561, the one k-point (¼, ¼, ¼) and 0.01 eV of Gaussian smearing. A model of springs sketched routes for this step, with its possible partners and the sides from which they meet. A learned potential followed those, and proposed 4 routes. The meta-GGA r²SCAN took a single point at each one's top, and relaxed the ends of each, with all atoms free in a fixed lattice. It ran a climbing-image nudged elastic band of five inner images on 2 of them, and the one with about the lowest top is given, with a preference for the named bonds and for low ends. The screened hybrid HSE06 then relaxed that route's ends and band again. The values in the double range-separated hybrid HISS are single points on HSE06's structures. In this stack r²SCAN has rVV10 and HSE06 has D3(BJ), and the others have no dispersion. A charge's periodic images are removed by this study's own solution of Komsa and Pasquarello's model for layered dielectrics. A band edge is the bulk's in the same functional, lined up by the potential in its layer. In the model that corrects for periodic images, the sheet has its bulk crystal's permittivities over one layer's spacing, and a further 0.6 Å of vacuum, with smoothed edges, parts it from the insulator on each side. That width was fitted to the far atoms' potentials in 58 charged states of such stacks with glasses, and in five with h-BN. Every functional's start, top and end were solved with a search for lower electronic states. This is one step at one site of one model, and another mechanism can be lower. The energies have no vibrations, tunnelling or temperature.", "known_errors": "Against 10 measured activation energies of H₂'s reaction with dangling bonds and of the H's loss, with zero-point terms, HSE06 was 0.35 eV off on average (16% of their size). That missed our marks, but beat predicting no change between like cases. The others' mean misses were: HISS 0.36 eV (17%), r²SCAN 0.39 eV (18%). At the Si and Ge of a channel, its barriers counted from H₂ in the gas were on average 0.33 eV too low (21%), and its energies to free an H atom 0.48 eV too high (18%). Some of the measured barriers count from H₂ dissolved in the oxide, which could move that first error by 0.1 eV (6%) either way. Those are all in Si, SiGe, SiC or SiO₂, and no other material's, passivant's or step's energy was checked. In 162 cases drawn at random, a wider search from another seed found a top over 0.1 eV lower in r²SCAN for 11, by up to 1.05 eV (65% of its barrier). In 124 cases, VASP's r²SCAN barrier on the same structures differed by 0.01 eV on average (0.9%).", "conventions": "The reaction energy is the end's less the start's. Each is this route's own local minimum, with the reactants or the products side by side, and their lowest form can lie well under it. Atoms keep their numbers in the clean stack, but for added ones and the site's own H, which follow those, and z runs across the layers. Each near atom is given in one periodic image, so a bond may cross the cell's edge. An IAO charge is an atom's charge in our DFT code's intrinsic atomic orbitals. This thin cell's gap is wider than the bulk's, so it can hold a carrier on atoms that it would leave in a thick layer.", "bonds_in_HSE06": {"broken": ["W6–H199", "W17–H199", "W20–H199"], "formed": ["O160–H199"]}, "barrier_eV": {"HSE06": 1.72, "HISS": 1.79, "r²SCAN": 1.71}, "reverse_barrier_eV": {"HSE06": 2.93, "HISS": 3.18, "r²SCAN": 2.72}, "reaction_energy_eV": {"HSE06": -1.2, "HISS": -1.39, "r²SCAN": -1.01}, "agreement_of_the_functionals": {"spread_of_the_barrier": "0.08 eV, or 5% of HSE06's barrier", "all_give_the_reaction_energy_one_sign": true}, "paths": {"HSE06": {"distance_along_it_angstrom": [0.0, 1.09, 2.25, 3.5, 4.72, 5.86, 7.02], "uncorrected_energy_eV": [0.0, 0.01, 0.93, 1.72, -0.98, -1.15, -1.17], "lengths_angstrom": {"W6–H199": [2.06, 2.05, 2.63, 3.5, 3.95, 3.75, 3.66], "S10–H199": [3.17, 3.15, 2.26, 1.41, 2.09, 2.45, 2.85], "W17–H199": [2.03, 2.05, 3.01, 4.14, 4.86, 4.85, 5.08], "W20–H199": [2.06, 2.05, 1.79, 2.35, 3.51, 3.74, 4.13], "O160–H199": [3.75, 3.69, 2.96, 2.25, 0.97, 0.96, 0.97]}}, "r²SCAN": {"distance_along_it_angstrom": [0.0, 1.02, 2.25, 3.3, 4.5, 5.6, 6.56], "uncorrected_energy_eV": [0.0, 0.02, 1.18, 1.7, -0.69, -0.97, -1.0], "lengths_angstrom": {"W6–H199": [2.06, 2.06, 2.79, 3.51, 3.95, 3.88, 3.69], "S10–H199": [3.17, 3.09, 2.07, 1.41, 2.02, 2.43, 2.82], "W17–H199": [2.03, 2.11, 3.22, 4.16, 4.91, 4.9, 5.13], "W20–H199": [2.05, 2.02, 1.78, 2.4, 3.52, 3.78, 4.15], "O160–H199": [3.81, 3.67, 2.93, 2.31, 0.99, 0.96, 0.97]}}}, "hydrogen's_vibrations_in_r²SCAN": {"moving_atoms_with_all_others_held": ["H199"], "harmonic_modes_per_cm": {"start": [806, 835, 1090], "top": ["645i", 566, 2052], "end": [439, 740, 3469]}, "zero_point_energy_to_add_eV": {"barrier": {"H": -0.007, "D": -0.005}, "reverse_barrier": {"H": -0.126, "D": -0.089}, "reaction_energy": {"H": 0.119, "D": 0.084}}}, "rates": {"about": "Estimates as (kT/h) exp(−barrier/kT), with any zero-point term above, and with no entropy or tunnelling. They are for atoms that already lie as at that end, so the supply of a reactant isn't in them. A barrier under 0.15 eV has none, nor has a path with no top between its ends, or an end that is held or that lies over a dip. The isotope ratio is from the harmonic partition functions of the modes above. An error of 0.1 eV is a factor of 18 at 125 °C, and of 6 at 400 °C.", "forward at 125 °C": {"log10_per_second": {"HSE06": -8.8, "HISS": -9.7, "r²SCAN": -8.6}, "spread_in_decades": 1.1, "rate_over_that_with_D_for_every_moving_H": 1.1}, "forward at 400 °C": {"log10_per_second": {"HSE06": 0.3, "HISS": -0.2, "r²SCAN": 0.4}, "spread_in_decades": 0.6, "rate_over_that_with_D_for_every_moving_H": 1.2}, "reverse at 125 °C": {"log10_per_second": {"HSE06": -22.6, "HISS": -25.7, "r²SCAN": -19.9}, "spread_in_decades": 5.8, "rate_over_that_with_D_for_every_moving_H": 3.3}, "reverse at 400 °C": {"log10_per_second": {"HSE06": -7.8, "HISS": -9.7, "r²SCAN": -6.3}, "spread_in_decades": 3.4, "rate_over_that_with_D_for_every_moving_H": 2.2}}, "electrons_in_HSE06": {"gap of monolayer WS₂, eV": 2.07, "start": {"iao_charges": {"H199": -0.22, "W20": 0.48, "W6": 0.48, "W17": 0.46, "S10": -0.16}, "localised orbitals over the valence edge of monolayer WS₂": [{"eV": 0.96, "spin": "both", "filling": 0.0, "largest_shares": {"W17": 0.23, "W20": 0.12, "W6": 0.12, "H199": 0.1}}]}, "top": {"iao_charges": {"H199": 0.17, "W20": 0.37, "W6": 0.4, "W17": 0.41, "S10": -0.04}, "localised orbitals over the valence edge of monolayer WS₂": [{"eV": 1.12, "spin": "both", "filling": 0.0, "largest_shares": {"W17": 0.23, "W20": 0.17, "W6": 0.06, "H199": 0.04}}]}, "end": {"iao_charges": {"H199": 0.35, "W20": 0.4, "W6": 0.39, "W17": 0.39, "S10": -0.21}, "localised orbitals over the valence edge of monolayer WS₂": [{"eV": -0.81, "spin": "both", "filling": 1.0, "largest_shares": {"W17": 0.1, "W20": 0.09, "W6": 0.06, "S8": 0.05}}, {"eV": 1.67, "spin": "both", "filling": 0.0, "largest_shares": {"W20": 0.21, "W17": 0.17, "W6": 0.17}}]}}, "ends_in_HSE06": {"start": [{"atom": "H199", "bonds_angstrom": {"W17": 2.034, "W20": 2.059, "W6": 2.061}, "bond_angles_degrees": [98.0, 98.3, 98.5]}, {"atom": "W20", "bonds_angstrom": {"H199": 2.059, "S11": 2.377, "S22": 2.384, "S8": 2.388, "S21": 2.39, "S10": 2.393}}, {"atom": "W6", "bonds_angstrom": {"H199": 2.061, "S3": 2.381, "S28": 2.385, "S8": 2.388, "S2": 2.389, "S27": 2.396}}, {"atom": "W17", "bonds_angstrom": {"H199": 2.034, "S40": 2.378, "S19": 2.389, "S8": 2.391, "S18": 2.394, "S39": 2.403}}, {"atom": "S10", "bonds_angstrom": {"W9": 2.392, "W20": 2.393, "W23": 2.418}, "bond_angles_degrees": [82.0, 82.6, 83.1]}], "end": [{"atom": "H199", "bonds_angstrom": {"O160": 0.966}}, {"atom": "W20", "bonds_angstrom": {"S8": 2.37, "S22": 2.383, "S11": 2.385, "S21": 2.394, "S10": 2.394}}, {"atom": "W6", "bonds_angstrom": {"S8": 2.366, "S28": 2.384, "S3": 2.387, "S2": 2.389, "S27": 2.398}}, {"atom": "W17", "bonds_angstrom": {"S8": 2.376, "S40": 2.377, "S19": 2.39, "S18": 2.397, "S39": 2.403}}, {"atom": "S10", "bonds_angstrom": {"W9": 2.39, "W20": 2.394, "W23": 2.423}, "bond_angles_degrees": [82.2, 82.4, 84.0]}]}, "near_atoms_in_HSE06_angstrom": {"start": {"H199": [0.98, -1.57, -1.22], "S10": [-0.57, 1.13, -0.64], "O160": [-0.94, -0.93, 1.94], "W20": [0.97, 0.23, -2.23], "S21": [2.53, 1.14, -0.66], "S2": [-2.15, -1.58, -0.64], "W9": [-2.17, 0.24, -2.18], "O139": [-1.81, 1.83, 2.35], "W6": [-0.59, -2.46, -2.22], "W23": [-0.6, 3.0, -2.17], "Hf75": [-2.36, -0.08, 3.07], "Hf69": [-0.33, -2.42, 3.06], "S11": [-0.6, 1.18, -3.74], "O124": [1.75, -1.84, 2.99], "S24": [0.98, 3.95, -0.63], "S4": [-3.76, 1.18, -0.63], "W17": [2.51, -2.45, -2.22], "S8": [0.96, -1.56, -3.8], "S18": [4.08, -1.56, -0.64], "W35": [2.55, 3.01, -2.19], "S13": [-2.18, 3.92, -0.63], "O128": [-4.03, -0.37, 2.05], "S27": [-0.59, -4.27, -0.64], "W32": [4.11, 0.25, -2.21], "S22": [2.53, 1.18, -3.76], "S39": [2.53, -4.26, -0.63]}, "top, those over 0.1 Å from the start": {"H199": [0.0, 0.0, 0.0], "S10": [-0.85, 0.97, -0.56], "O160": [-0.86, -0.86, 1.89], "W20": [0.81, 0.02, -2.21], "S21": [2.36, 0.97, -0.66], "S2": [-2.29, -1.76, -0.63], "W9": [-2.35, 0.05, -2.17], "W6": [-0.72, -2.6, -2.22], "W23": [-0.73, 2.85, -2.15], "S11": [-0.76, 1.0, -3.7], "S24": [0.84, 3.8, -0.62], "S4": [-3.94, 1.02, -0.63], "W17": [2.34, -2.6, -2.21], "S8": [0.81, -1.72, -3.8], "S18": [3.9, -1.71, -0.62], "W35": [2.39, 2.85, -2.18], "S13": [-2.33, 3.77, -0.62], "S27": [-0.73, -4.4, -0.64], "W32": [3.95, 0.09, -2.19], "S22": [2.35, 1.0, -3.75], "S39": [2.36, -4.4, -0.63]}, "end, those over 0.1 Å from the start": {"H199": [-1.18, -0.99, 1.04], "S10": [-0.63, 1.19, -0.71], "S21": [2.44, 1.19, -0.71], "S2": [-2.18, -1.51, -0.73], "W9": [-2.24, 0.32, -2.25], "W6": [-0.61, -2.38, -2.3], "W23": [-0.66, 3.07, -2.24], "Hf75": [-2.42, -0.02, 3.26], "Hf69": [-0.28, -2.45, 3.16], "S11": [-0.66, 1.24, -3.8], "S24": [0.91, 4.01, -0.69], "W17": [2.42, -2.37, -2.28], "S8": [0.91, -1.5, -3.89], "S18": [3.98, -1.49, -0.68], "W35": [2.48, 3.07, -2.23], "S13": [-2.23, 4.0, -0.69], "S27": [-0.64, -4.18, -0.71], "S39": [2.44, -4.18, -0.69]}}, "other_routes_in_r²SCAN": ["Its top lies 0.14 eV over the given one's.", "Its end relaxed to quite another structure."], "run_times": ["r²SCAN relaxation in our DFT code (198 atoms): 143 s on 16 vCPUs (AMD EPYC).", "r²SCAN single point with a search for lower states in our DFT code, 4 runs (198 atoms): 217 to 1,057 s each on 16 vCPUs (AMD EPYC, Intel Xeon).", "sketches of the reaction's routes from a model of springs: 3 s on 2 vCPUs (AMD EPYC).", "searches for saddles and their ends with a learned potential, and not DFT (198 atoms): 36 s on one shared H100.", "r²SCAN single point in our DFT code, 4 runs (198 atoms): 59 to 95 s each on 16 vCPUs (Intel Xeon).", "r²SCAN relaxation of a reaction's end in our DFT code, 8 runs (198 atoms): 183 to 405 s each on 16 vCPUs (AMD EPYC, Intel Xeon).", "r²SCAN elastic band in our DFT code, 2 runs (198 atoms): 915 to 1,591 s each on 16 vCPUs (AMD EPYC).", "HSE06 relaxation in our DFT code (198 atoms): 1,190 s on 16 vCPUs (AMD EPYC).", "HSE06 single point with a search for lower states in our DFT code, 4 runs (198 atoms): 52 to 57 s each on one H200.", "HSE06 relaxation of a reaction's end in our DFT code, 2 runs (198 atoms): 23 to 25 s each on one H200.", "HSE06 elastic band in our DFT code (198 atoms): 126 s on one H200.", "HISS single point with a search for lower states in our DFT code, 3 runs (198 atoms): 72 to 75 s each on one H200.", "HISS single point with a search for lower states in our DFT code (198 atoms): 91 s on one H100.", "r²SCAN displacements of hydrogen in our DFT code, 3 runs (198 atoms): 156 to 254 s each on 16 vCPUs (AMD EPYC, Intel Xeon)."]}